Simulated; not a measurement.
{"formula": "Ca4PdO6", "space_group": "R-3c", "property": "Seebeck coefficient against doping and temperature", "of": {"carriers": "holes"}, "method": {"name": "Boltzmann equation at a constant relaxation time, on r²SCAN's bands with spin–orbit coupling", "program": "The DFT code and BoltzTraP2 26.3.1"}, "notes": ["BoltzTraP2 interpolated the bands from 101 k-points that symmetry leaves distinct, and misses further points near the edges by about 1 meV.", "Each mass is that of one parabolic band with as many holes and the same conductivity or Seebeck coefficient.", "The values without an axis are for grains of all orientations side by side.", "While one sign of carrier conducts, the coefficient depends on how the relaxation time changes with energy, and not on its length. The second set of values has scattering in proportion to the density of states, which in doped crystals missed measurements by more, nearly always falling short, and sometimes had the wrong sign.", "Doping only moves the Fermi level in the static crystal's bands, which is crude at 10²¹ per cm³. Phonon drag and polarons are left out, and whether the crystal can be so doped or so heated isn't calculated.", "The remaining notes are on the crystal's structure and ground state.", "In our tests on compounds of Rh, Ir, Pd, Pt or Au with oxygen or a halogen, the gap in r²SCAN was typically 30 to 50% narrower than HSE06's, which may itself be too wide."], "caution": "Some of these results are doubtful; see the notes after them.", "structure": {"cell": {"a": 9.28, "c": 11.182}, "sites": [["Ca", "6a", 0, 0, 0.25], ["Ca", "18e", 0.3662, 0, 0.25], ["Pd", "6b", 0, 0, 0], ["O", "36f", 0.0331, 0.1917, 0.3957]], "relaxed_in": "r²SCAN", "starting_structure": "a calculated one from the Materials Project"}, "values": {"net_doping_per_cm3": [1e+18, 1e+19, 1e+20, 1e+21], "seebeck_coefficient_microvolt_per_K": {"300 K": [752, 554, 360, 181], "600 K": [822, 624, 425, 228], "900 K": [853, 654, 456, 258]}, "seebeck_coefficient_with_scattering_by_density_of_states_microvolt_per_K": {"300 K": [606, 409, 218, 81], "600 K": [753, 555, 358, 179], "900 K": [817, 618, 421, 230]}, "seebeck_coefficient_by_axis_microvolt_per_K": {"a": {"300 K": [756, 558, 363, 181], "600 K": [823, 625, 427, 229], "900 K": [855, 657, 458, 260]}, "c": {"300 K": [743, 545, 352, 180], "600 K": [818, 620, 422, 225], "900 K": [848, 649, 451, 252]}}, "conductivity_over_relaxation_time_1e18_per_ohm_m_s": {"300 K": [0.0065, 0.065, 0.64, 5.5], "600 K": [0.0043, 0.043, 0.42, 4.0], "900 K": [0.0033, 0.033, 0.33, 3.1]}, "conductivity_over_relaxation_time_by_axis_1e18_per_ohm_m_s": {"a": {"300 K": [0.0068, 0.068, 0.67, 5.8], "600 K": [0.0045, 0.045, 0.45, 4.2], "900 K": [0.0035, 0.035, 0.35, 3.4]}, "c": {"300 K": [0.006, 0.06, 0.58, 4.9], "600 K": [0.0038, 0.038, 0.37, 3.5], "900 K": [0.0029, 0.029, 0.29, 2.7]}}, "fermi_level_below_the_valence_band_top_eV": {"300 K": [-0.15, -0.09, -0.03, 0.04], "600 K": [-0.38, -0.26, -0.14, -0.01], "900 K": [-0.62, -0.44, -0.26, -0.07]}, "conductivity_mass_in_electron_masses": {"300 K": [4.3, 4.3, 4.4, 5.1], "600 K": [6.6, 6.6, 6.7, 7.1], "900 K": [8.5, 8.5, 8.5, 8.9]}, "seebeck_mass_in_electron_masses": {"300 K": [7.4, 7.4, 7.6, 8.1], "600 K": [6.4, 6.4, 6.3, 6.1], "900 K": [5.4, 5.4, 5.4, 5.2]}, "highest_power_factor_over_relaxation_time_1e10_W_per_m_K2_s": {"300 K": 18, "600 K": 21, "900 K": 21}, "doping_at_that_power_factor_per_cm3": {"300 K": 1e+21, "600 K": 1e+21, "900 K": 1e+21}, "seebeck_coefficient_at_that_power_factor_microvolt_per_K": {"300 K": 181, "600 K": 228, "900 K": 258}, "gap_of_these_bands_eV": 2.24}, "ground_state": {"method": "r²SCAN", "program": "dft", "energy_above_hull_meV_per_atom": 0, "magnetic_order": "none"}, "notes_on_the_results": {"notes": ["The bands have a gap of 2.24 eV, against a gap of 2.25 eV without spin–orbit coupling.", "Within 0.3 eV of their top, the valence bands have maxima at Γ (one valley), at the zone-boundary point k = (0.5, 0.5, 0) (3 valleys, 0.04 eV lower), at the zone-boundary point k = (0.5, 0.5, 0) (one valley, 0.09 eV lower) and at a point near k = (0, 0.47, 0.33) (6 valleys, 0.24 eV lower). Here k is in the reciprocal axes of the conventional cell. Valleys with a barrier of under 15 meV between them count as one.", "The highest power factor is sought among the dopings of 10¹⁷ to 10²¹ per cm³ that give the coefficient the carriers' own sign, and leave the Fermi level within 0.5 eV of the gap. At 300, 600 and 900 K it is still rising at one of those limits."], "on_the_method": {"known_error": "In our only tests with gaps over 1 eV in r²SCAN, on three oxides and TiCoSb, whose gaps reach 2.2 eV, it fell short of all 14 measured coefficients, typically by a third."}}, "run_times": {"this_property": ["r²SCAN+SOC single point with band energies, 2 runs (22 atoms, 32 k-points): 20 s (bands at 23 k-points) and 67 s (bands at 110 k-points) on 16 vCPUs (AMD EPYC).", "BoltzTraP2, band interpolation and Boltzmann transport (22 atoms, 17 bands, 101 irreducible k-points): 3 s on 4 vCPUs (AMD EPYC).", "BoltzTraP2, band interpolation and search for valleys (22 atoms, 17 bands, 101 irreducible k-points): 2 s on 4 vCPUs (AMD EPYC).", "Together these used 24 vCPU-minutes."]}}